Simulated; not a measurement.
{"series": "The intrinsic stacking fault on (1 1 1) in fcc Ag with a guest on a twelfth of the sites of Ag", "what_changes": "the guest", "about": "These values are gathered from the members' own records, and the series may have further members that aren't given here. A pair of members is compared in the methods that have both. The methods disagree on it if two put it in opposite orders, each by more than any stated margin, and it's otherwise too close to tell if one is within that margin. Signs are counted likewise. A percentage is null where the mean size is within the margin. Agreement between methods doesn't show that they're right.", "quantities": [{"quantity": "the fault's energy, in mJ/m²", "methods_and_checks": ["r²SCAN relaxed a member in our DFT code, with plane waves and PAW, and any other functional is a single point on that structure, scaled to its own volume but for HSE06 and TASK. The changes from the pure host missed their check against six measured alloys, of Cu, Ag, Ni and Ge. All fell, as measured, but five fell too far, and the median error was 91% (19 mJ/m²). In Cu that can take the energy below zero, where the measured ones stay positive. The one semiconductor was GeSi, whose measured change is within its own error. Real alloys needn't be random."], "members": [{"member": "none", "r2SCAN": 15.8, "PBEsol": 21.2, "RPBE": 10.4}, {"member": "Mg", "note": "Its 3 quasirandom cells span 0.0 mJ/m².", "r2SCAN": 12.8, "PBEsol": 17.0, "RPBE": 8.2}, {"member": "Al", "note": "Its 3 quasirandom cells span 0.2 mJ/m².", "r2SCAN": 6.2, "PBEsol": 2.6, "RPBE": 5.3}, {"member": "Cu", "note": "Its 3 quasirandom cells span 0.7 mJ/m².", "r2SCAN": 18.0, "PBEsol": 22.2, "RPBE": 12.3}, {"member": "Zn", "note": "Its 3 quasirandom cells span 0.3 mJ/m².", "r2SCAN": 12.2, "PBEsol": 15.7, "RPBE": 8.1}, {"member": "In", "note": "Its 3 quasirandom cells span 1.0 mJ/m².", "r2SCAN": 5.7, "PBEsol": 3.2, "RPBE": 3.8}, {"member": "Sn", "note": "Its 3 quasirandom cells span 0.2 mJ/m².", "r2SCAN": 1.9, "PBEsol": -3.6, "RPBE": 1.4, "r2SCAN in VASP": 1.6}], "agreement": {"margin": 3.0, "all methods": {"on_each_member's_sign": {"agree": 5, "disagree": 0, "too_close_to_tell": 2}, "on_each_pair's_order": {"agree": 13, "disagree": 0, "too_close_to_tell": 8}}, "PBEsol against r2SCAN": {"on_each_member's_sign": {"agree": 5, "disagree": 0, "too_close_to_tell": 2}, "on_each_pair's_order": {"agree": 17, "disagree": 0, "too_close_to_tell": 4}, "mean_difference": 0.814, "mean_absolute_difference_as_percent_of_the_mean_size": 39.8, "mean_absolute_difference_in_changes_between_members_as_percent_of_their_mean_size": 73.2}, "RPBE against r2SCAN": {"on_each_member's_sign": {"agree": 6, "disagree": 0, "too_close_to_tell": 1}, "on_each_pair's_order": {"agree": 13, "disagree": 0, "too_close_to_tell": 8}, "mean_difference": -3.3, "mean_absolute_difference_as_percent_of_the_mean_size": 31.8, "mean_absolute_difference_in_changes_between_members_as_percent_of_their_mean_size": 36.4}}}]}